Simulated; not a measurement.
{"formula": "Cs2RbLaF6", "space_group": "P2_1/c", "property": "relaxed structure and formation energy", "method": {"name": "r²SCAN", "program": "dft", "known_error": "On oxides and halides in our tests, it missed measured formation enthalpies by 0.07 eV per atom and volumes by 1% on average. Its competing phases and elements may have used any of our builds. Put on one zero, their energies agreed within 0.13 meV per atom in nine of ten, but about one magnetic run in fifty ended in another state."}, "notes": ["A learned potential took the relaxation's first steps, and DFT finished it. No distortion of lower symmetry was looked for, except any that an order of spins or orbitals brings, so the crystal may be unstable against one.", "The hull is built from a list of measured and predicted phases of these elements, in the same method. Most of those were relaxed by a learned potential and then loosely by DFT, which in a few left the potential's cell as it was.", "A label such as F1 counts that element's sites, in the structure's order.", "The formation energy is relative to bcc Cs, bcc Rb, double hcp La and F₂ molecules.", "The gap of a halide in r²SCAN is typically 25 to 35% too narrow, by our tests."], "values": {"formation_energy_eV_per_atom": -3.523, "energy_above_hull_meV_per_atom": 23, "cohesive_energy_eV_per_atom": 4.65, "band_gap_eV": 6.95, "gap_is_direct": true, "least_direct_gap_eV": 6.95, "density_g_per_cm3": 4.18, "volume_Å3_per_atom": 23.98, "magnetic_order": "none", "dimensions_of_bonding": 3, "is_polar": false, "nearest_neighbours_Å": {"La–F": 2.33, "Rb–F": 2.75, "Cs–F": 2.98}, "neighbours": {"Cs": "8 F at 2.98 to 3.59 Å [2 more F at 4.05 to 4.18 Å]", "Rb": "6 F (2 at 2.75, 2 at 2.76 and 2 at 2.79 Å) [RbF₆ octahedron, angles 86 to 94°]", "La": "6 F at 2.33 Å [LaF₆ octahedron]", "F1": "1 La at 2.33 Å, 1 Rb at 2.75 Å and 3 Cs (1 at 3.01, 1 at 3.30 and 1 at 3.47 Å)", "F2": "1 La at 2.33 Å, 1 Rb at 2.79 Å and 3 Cs (1 at 2.99, 1 at 3.23 and 1 at 3.59 Å)", "F3": "1 La at 2.33 Å, 1 Rb at 2.76 Å and 2 Cs at 2.98 and 3.06 Å"}, "lowest_mixture_of_other_formulas": [{"formula": "RbLaF4", "space_group": "Pnma", "share_of_atoms": 0.6, "formation_energy_eV_per_atom": -4.007, "structure_is_from": "the Materials Project"}, {"formula": "CsF", "space_group": "Fm-3m", "share_of_atoms": 0.4, "formation_energy_eV_per_atom": -2.856, "structure_is_from": "the Materials Project"}], "energy_above_that_mixture_meV_per_atom": 23}, "structure": {"cell": {"a": 6.924, "b": 7.071, "c": 11.96, "beta": 125}, "sites": [["Cs", "4e", 0.2354, 0.0416, 0.7484], ["Rb", "2a", 0, 0, 0], ["La", "2d", 0.5, 0, 0.5], ["F", "4e", 0.1892, 0.1892, 0.4572], ["F", "4e", 0.2583, 0.7361, 0.4446], ["F", "4e", 0.3645, 0.039, 0.2726]], "relaxed_in": "r²SCAN", "before_relaxation": {"source": "a calculated one from the Alexandria database", "space_group": "P2_1/c", "cell": {"a": 6.994, "b": 7.129, "c": 12.129, "beta": 125.02}, "sites": [["Cs", "4e", 0.2391, 0.0393, 0.7487], ["Rb", "2a", 0, 0, 0], ["La", "2d", 0.5, 0, 0.5], ["F", "4e", 0.1897, 0.1842, 0.4588], ["F", "4e", 0.2677, 0.7339, 0.4481], ["F", "4e", 0.3623, 0.0375, 0.2746]]}}, "notes_on_the_results": {"notes": ["Another structure of this formula, one built by analogy with a form of Cs₂RbYF₆, in space group Fm-3m, lies 32 meV per atom above the crystal.", "No moments survive from a start with parallel spins.", "The band gap is direct, at Γ."]}, "run_times": {"relaxation_and_ground_state": ["The learned potential PET-MAD, first guess at the structure, which DFT may not use (20 atoms): 13 s on 4 vCPUs (AMD EPYC).", "r²SCAN single point (20 atoms, 24 k-points, spin-polarised): 33 s on 4 vCPUs (Intel Xeon).", "r²SCAN single point (20 atoms, 90 k-points): 8 s on 16 vCPUs (AMD EPYC).", "r²SCAN relaxation (20 atoms, 24 k-points, 4 steps): 8 s on 16 vCPUs (Intel Xeon).", "r²SCAN single point with band energies (20 atoms, 24 k-points, bands at 69 k-points): 20 s on 16 vCPUs (Intel Xeon).", "r²SCAN single point with band energies (20 atoms, 24 k-points, bands at 5 k-points): 21 s on 4 vCPUs (Intel Xeon).", "Together these used 14 vCPU-minutes."]}}